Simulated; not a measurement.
{"formula": "Ba3Gd2P4S16", "space_group": "Pbcn", "property": "a calculation that gave no result", "of": "the band gap in LAK, TASK, mTASK or HLE17, semilocal stand-ins for a hybrid", "method": {"name": "a meta-GGA made for gaps, starting from the crystal as relaxed in r²SCAN", "program": "VASP 6.6.1", "settings": {"functional": "LAK"}, "in_general": "Each meta-GGA is self-consistent on the ground state's structure and magnetic order, without spin–orbit coupling. Against measured gaps, our mean signed errors for s–p semiconductors and for insulators over 4.5 eV were: TASK +0.1 and −0.5 eV, mTASK +0.4 and +0.5, LAK −0.2 and −2.4, HLE17 −0.3 and −1.7, and r²SCAN −0.6 and −2.5. All were low for oxides with empty d shells, and TASK averaged −0.7 in oxides and fluorides. VASP gives the levels, and our own scripts find the band edges. Any check in GPAW calls Libxc through a wrapper of our own for LAK and HLE17, and makes some of its PAW files afresh."}, "notes": ["Its times may leave out other runs that it had begun."], "structure": {"cell": {"a": 19.313, "b": 10.374, "c": 12.767}, "sites": [["Ba", "4c", 0, 0.1173, 0.25], ["Ba", "8d", 0.2275, 0.2109, 0.608], ["Gd", "8d", 0.0737, 0.3718, 0.8876], ["P", "8d", 0.1033, 0.4959, 0.1399], ["P", "8d", 0.131, 0.0616, 0.9518], ["S", "8d", 0.0176, 0.3881, 0.1004], ["S", "8d", 0.0323, 0.118, 0.9146], ["S", "8d", 0.0694, 0.32, 0.6686], ["S", "8d", 0.1464, 0.0687, 0.1117], ["S", "8d", 0.1497, 0.1158, 0.3948], ["S", "8d", 0.1526, 0.434, 0.2684], ["S", "8d", 0.1682, 0.4938, 0.5152], ["S", "8d", 0.1922, 0.2058, 0.8872]], "relaxed_in": "r²SCAN", "starting_structure": "a measured one from the Crystallography Open Database"}, "notes_on_the_results": {"notes": ["It was stopped before it finished."]}, "run_times": {"this_calculation": ["VASP, LAK ground state and band-edge search, including its r²SCAN start, unfinished (100 atoms, 4 k-points, spin-polarised): 20 h on 60 vCPUs (AMD EPYC)."]}}